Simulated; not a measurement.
{"formula": "Tl2Np2O7", "space_group": "C2/m", "property": "effective masses", "method": {"name": "r²SCAN without spin–orbit coupling or phonons, as the bare bands' conductivity masses, averaged over each edge's carriers at 300 K", "program": "The DFT code and BoltzTraP2 26.3.1"}, "notes": ["A carrier's mass is the harmonic mean over directions.", "The distance to the next band is the least at one k-point, among the states within 0.1 eV of the edge.", "The moments are held in their order, which a real crystal may have lost at 300 K. Another order, even of nearly the same energy, can halve or double a heavy mass.", "Values are capped at 50 mₑ. A heavier mass is only rough, and the interpolation's noise can make it far too light.", "In reality an actinide's 5f bands are much changed by spin–orbit coupling and by correlation, which are left out, so the figures for any edge that is made of them are only a rough guide.", "Coordinates of k are in the reciprocal axes of the conventional cell.", "The remaining notes are on the crystal's structure and ground state.", "A partly filled 5f shell has several states in r²SCAN, and a calculation can end in one that is up to 0.1 eV per atom above the lowest, with another gap and another ranking of the magnetic orders.", "The ground state's moments on neptunium are the spins alone, without the orbital moments that spin–orbit coupling brings. The real moments on neptunium, and their order, may be quite different, or they may vanish.", "r²SCAN puts the filled 5f levels of neptunium too high and the empty ones too low, so the real gap may be much wider than r²SCAN's, as it was by 1.5 to 2 eV in our tests of three dioxides.", "The ground state's two gaps alone don't show whether spin–orbit coupling has inverted the bands.", "With spin–orbit coupling a gap in r²SCAN is usually too narrow, unless the bands are inverted, so it needn't be nearer the real one than the gap without.", "r²SCAN can choose the wrong magnetic order, or give one to a crystal that really has none."], "caution": "Some of these results are doubtful; see the notes after them.", "values": {"electron_mass_mₑ": 3.2, "electron_masses_by_direction_mₑ": {"along a": 1.6, "along b": 3.4, "normal to the ab plane": "over 50"}, "electron_density_of_states_mass_mₑ": 6.5, "effective_density_of_conduction_states_at_300_K_per_cm3": 4.2e+20, "conduction_bottom_at": "Γ", "distance_to_the_next_conduction_band_of_its_spin_eV": 0.12, "hole_mass_mₑ": 21, "hole_masses_by_direction_mₑ": {"along b": 7.9, "at 5° from c": "over 50", "at 5° from the normal to the bc plane": "over 50"}, "hole_density_of_states_mass_mₑ": 18, "effective_density_of_valence_states_at_300_K_per_cm3": 1.9e+21, "valence_top_at": "zone-boundary point k = (0.5, 0.5, 0)", "distance_to_the_next_valence_band_of_its_spin_eV": 0.29}, "structure": {"cell": {"a": 14.15, "b": 4.355, "c": 6.796, "beta": 111.45}, "sites": [["Tl", "4i", 0.3884, 0, 0.555], ["Np", "4i", 0.1492, 0, 0.9965], ["O", "2a", 0, 0, 0], ["O", "4i", 0.101, 0, 0.7078], ["O", "4i", 0.2007, 0, 0.2899], ["O", "4i", 0.3092, 0, 0.0037]], "relaxed_in": "r²SCAN", "starting_structure": "a calculated one, made by putting other elements into a structure from the Materials Project or the Crystallography Open Database and relaxing it with the learned potential PET-OMat"}, "ground_state": {"method": "r²SCAN", "program": "dft", "energy_above_hull_meV_per_atom": 33, "magnetic_order": "antiferromagnetic"}, "notes_on_the_results": {"notes": ["Electrons, whose edge lies at Γ: 1.56 mₑ along a, 3.35 along b and 3300 normal to the ab plane, with a harmonic mean of 3.19. Their density-of-states mass, with all bands and valleys, is 6.51 mₑ. At the edge's own wavevector, the next band of its spin lies 0.14 eV higher. Among the states within 0.1 eV of the edge, that vertical distance falls to about 0.12 eV.", "Holes, whose edge lies at the zone-boundary point k = (0.5, 0.5, 0): 7.87 mₑ along b, 75 at 5° from c and 570 at 5° from the normal to the bc plane, with a harmonic mean of 21.1. Their density-of-states mass, with all bands and valleys, is 17.8 mₑ. At the edge's own wavevector, the next band of its spin lies 0.94 eV lower. Among the states within 0.1 eV of the edge, that vertical distance falls to about 0.29 eV.", "HSE06 puts the valence top at Γ, so the holes' masses may differ from these.", "The gap of these bands, 1.06 eV, is well under HSE06's, 2.74, so their edges may be other states than the real ones, or have other shapes.", "The remaining notes are on the crystal's structure and ground state.", "The crystal lies 33 meV per atom above another structure of this formula, one built by analogy with a form of K₂Np₂O₇, in space group Imma."], "on_the_method": {"known_error": "We have no test on magnets or on bands as narrow as its electrons' and holes', whose masses depend strongly on the functional, and whose real carriers often hop as small polarons."}}, "run_times": {"this_property": ["r²SCAN single point with band energies, 6 runs (11 atoms, 225 k-points, spin-polarised): from 32 s (bands at 80 k-points) to 2.9 min (bands at 303 k-points) on 16 vCPUs, summing to 8.2 min.", "BoltzTraP2, band interpolation and Boltzmann transport (11 atoms, 8 bands, 439 irreducible k-points): 7 s on 4 vCPUs (Intel Xeon).", "Together these used 2.2 vCPU-hours."]}}